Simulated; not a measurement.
{"formula": "UCr2Si2", "space_group": "I4/mmm", "property": "optical response and colour of a metal", "method": {"name": "r²SCAN", "program": "dft", "known_error": "In our tests on 21 metals, its reflectance near 633 nm missed the measured one by 4 percentage points in the median, but by 19 to 28 in copper, TiN and AuAl₂, and in an earlier test by 38 in VN."}, "notes": ["The spectrum is that of independent particles, without local fields or spin–orbit coupling. The free electrons' damping isn't calculated, but taken as 0.1 eV. The transitions between bands are smeared by 0.1 eV, and their lifetimes, which would smooth peaks and dips, are left out.", "A reflectance is a flat surface's at normal incidence, and the colour is that of its mirror reflection in daylight. They and ε are means over polarisations. The film is free-standing and has that mean ε, and the sunlight is AM1.5G. The sphere is far smaller than the wavelength, and a value for a range is a mean over photon energy.", "These are the figures of the magnetic order that is given, and can change much with that order. The plasma energy and colour can be far off if the moments are false. Correlation, which makes the electrons of a narrow f band heavier, is left out, so the real plasma energies are probably lower. r²SCAN misplaces the f levels of uranium, so the transitions from or to them are unreliable.", "The lowest plasmon is taken as the first energy at which ε₁ rises through zero with an ε₂ under 2, or under 5 if that zero is sharp. The strongest peak of energy loss can lie far higher. Over 8 eV ε₁ often grazes zero, so the plasmon can be many eV wide, and another zero could have counted. Its energy hasn't been tested against measurement.", "The remaining notes are on the crystal's structure and ground state.", "A partly filled 5f shell has several states in r²SCAN, and a calculation can end in one that is up to 0.1 eV per atom above the lowest, with another gap and another ranking of the magnetic orders. In our tests, r²SCAN's volumes for metals with moments on uranium ran from 4% too small to 7% too large.", "DFT can miss strong correlation in the 5f bands of uranium, so the real states at the Fermi level may be quite different.", "r²SCAN can give a metal moments that are too large, or that the real one lacks, and can choose the wrong order.", "r²SCAN's large moments on Cr made several metals' volumes over 5% too large in our tests."], "caution": "The crystal's structure or ground state is in some doubt; see the notes after the results.", "structure": {"cell": {"a": 4.041, "c": 10.412}, "sites": [["U", "2a", 0, 0, 0], ["Cr", "4d", 0, 0.5, 0.25], ["Si", "4e", 0, 0, 0.3865]], "relaxed_in": "r²SCAN", "starting_structure": "a measured one from the Crystallography Open Database"}, "values": {"unscreened_plasma_energy_of_free_electrons_eV": 2.02, "least_unscreened_plasma_energy_over_polarisations_eV": 1.68, "polarisation_of_plasmon_and_onset": "across c", "lowest_plasmon_eV": 16.98, "interband_onset_eV": null, "reflectance_percent": {"450 nm": 48, "550 nm": 51, "633 nm": 52, "650 nm": 52}, "permittivity_at_633_nm": {"ε1": 7.5, "ε2": 23}, "interband_ε2": {"0.5 eV": 13, "0.75 eV": 31, "1 eV": 26, "1.25 eV": 22, "1.5 eV": 19, "2 eV": 22, "3 eV": 15, "5 eV": 8.7}, "colour_CIELAB": {"L*": 76, "a*": 0, "b*": 3, "C*": 3}, "sunlight_absorbed_by_an_opaque_piece_percent": 49, "daylight_through_a_10_nm_film_percent": 22, "width_of_hyperbolic_range_eV": 0.0, "absorption_of_a_small_sphere_in_water_um2_per_um3": {"400 to 700 nm": 13, "700 to 1350 nm": 4.1}, "mean_interband_ε2_from_800_to_2500_nm": 24}, "ground_state": {"method": "r²SCAN", "program": "dft", "energy_above_hull_meV_per_atom": 0, "magnetic_order": "ferrimagnetic", "kind_of_order_is_decided_in_this_method": false}, "notes_on_the_results": {"notes": ["The free electrons' plasma energy is 2.02 eV (2.2 across c and 1.7 along c). The plasmon is given for light polarised across c, where the crystal conducts best. That polarisation's ε₁ first rises through zero at 0.37 eV, but with an ε₂ of 21 that is too damped to count as a plasmon. The lowest zero that is sharp, or has little loss, is the plasmon at 16.98 eV.", "Up to 8 eV, the mean ε₂ of the transitions between bands has local peaks of 30 at 0.8 eV and 24 at 1.8 eV. For light polarised across c, the ε₂ of the transitions between bands is already over 1 at 0.3 eV, the lowest energy that is looked at, so no onset is given. A clear window, in which it stays under 1 just above the plasmon, is looked for only where the plasmon lies under 5 eV.", "At 633 nm, depending on the polarisation, it reflects 51% across c and 53% along c, a contrast of 2 points.", "The absorption of a small sphere of it in water has no strong, clear peak between 0.5 and 5 eV, but rises to 53 μm² per μm³ by 5 eV. The sphere's plasmon needs ε₁ near −3.5 and a small ε₂.", "From 3.97 eV to 5.59 eV, ε₁ is negative for one polarisation and positive for another, and that is the widest of several such stretches. But to count as hyperbolic it has to be larger in size than ε₂ in both, and no such range is 0.05 eV wide. Within that stretch it comes nearest at 4.50 eV, where ε is 2.6 + 9.0i across c and −2.6 + 9.1i along c.", "The remaining notes are on the crystal's structure and ground state.", "Its volume ends 6% larger than in the measured structure from which it began, which is beyond the usual error.", "The ground state's moments on uranium are the spins alone, without the orbital moments that spin–orbit coupling brings. The real moments on uranium, and their order, may be quite different, and in many such metals they vanish.", "The magnetic order is undecided, since most of the net moment is that of U spins, alone or in chains or layers, on which the other spins' couplings largely cancel, and no order was obtained that differs only in that these alternate."]}, "run_times": {"this_property": ["r²SCAN single point with independent-particle optics (5 atoms, 1,125 k-points, 48 empty bands, spin-polarised): 16 min on 4 vCPUs (AMD EPYC)."]}}